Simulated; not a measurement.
{"formula": "Cs2PbIBrCl2", "space_group": "I4mm", "property": "band gap", "method": {"name": "HSE06, without phonons or spin–orbit coupling, but for the values that name the coupling", "program": "dft", "known_error": "In our tests on ten halides of Tl or Pb, HSE06 without spin–orbit coupling missed the measured gap by 0.3 eV on average, either way."}, "notes": ["The change that spin–orbit coupling makes to the gap is from HSE06 made self-consistent with it.", "If this is a halide perovskite, its gap with the coupling is far too narrow: in our tests by 0.5 eV with germanium, and in static cubic cells by 1.1 to 2.1 with tin and 1.5 with lead.", "Coordinates of k are in the reciprocal axes of the conventional cell."], "structure": {"cell": {"a": 5.622, "c": 18.43}, "sites": [["Cs", "2a", 0, 0, 0], ["Cs", "2a", 0, 0, 0.2647], ["Pb", "2a", 0, 0, 0.6234], ["I", "2a", 0, 0, 0.7986], ["Br", "2a", 0, 0, 0.4627], ["Cl", "4b", 0, 0.5, 0.1274]], "relaxed_in": "r²SCAN+rVV10", "starting_structure": "a calculated one from the Open Quantum Materials Database"}, "values": {"band_gap_eV": 3.18, "gap_type": "direct", "valence_top_at": "zone-boundary point k = (0.5, 0.5, 0)", "conduction_bottom_at": "zone-boundary point k = (0.5, 0.5, 0)", "least_direct_gap_eV": 3.18, "band_gap_with_spin_orbit_eV": 2.28, "least_direct_gap_with_spin_orbit_eV": 2.28}, "ground_state": {"method": "r²SCAN+rVV10", "program": "dft", "energy_above_hull_meV_per_atom": 8, "band_gap_eV": 2.8, "band_gap_with_spin_orbit_eV": 1.92, "magnetic_order": "none"}, "run_times": {"this_property": ["HSE06 single point with band energies, 2 runs (7 atoms, bands at 1 k-point): 11 s (3×3×3 k-mesh) and 18 s (32 k-points) on 16 vCPUs (Intel Xeon).", "HSE06+SOC single point with band energies (7 atoms, 3×3×3 k-mesh, bands at 1 k-point): 80 s on 16 vCPUs (Intel Xeon).", "Together these used 29 vCPU-minutes."]}}